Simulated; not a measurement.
{"formula": "ZnGa2SiAs4", "space_group": "I-42m", "property": "point defect", "of": {"defect": "P on Si's site"}, "method": {"name": "HSE06 supercell at one k-point, with the atoms held where r²SCAN left them after a search in PBEsol, and corrected for its size", "program": "VASP 6.6.1, with our DFT code for the band gap and the permittivities, and pydefect 0.10.1 for the correction", "known_error": "Twenty donors' levels were 0.13 eV from measured ones on average, but the eight deeper than 0.1 eV were 0.3 off and the worst 1.2."}, "notes": ["Only the nearest neighbours are listed, so longer bonds may be left out.", "The remaining notes are on the crystal's structure and ground state.", "The gap in r²SCAN is typically 20 to 30% too narrow, by our tests."], "caution": "Some of these results are doubtful; see the notes after them.", "values": {"host_band_gap_eV": 1.68, "stable_charges": [1, 0, -1], "transition_levels": [{"charges": "+1/0", "above_valence_band_eV": 1.4, "below_conduction_band_eV": 0.28}, {"charges": "0/-1", "above_valence_band_eV": 1.48, "below_conduction_band_eV": 0.2}]}, "structure": {"cell": {"a": 5.637, "c": 11.126}, "sites": [["Zn", "2a", 0, 0, 0], ["Ga", "4d", 0, 0.5, 0.25], ["Si", "2b", 0, 0, 0.5], ["As", "8i", 0.2435, 0.2435, 0.3781]], "relaxed_in": "r²SCAN", "starting_structure": "a calculated one from the Alexandria database"}, "ground_state": {"method": "r²SCAN", "program": "our DFT code", "energy_above_hull_meV_per_atom": 1, "magnetic_order": "none"}, "notes_on_the_results": {"notes": ["Charges from +1 to −3 were calculated, in a supercell of 48 atoms whose images lie 10.5 Å apart. There, at one mean-value k-point, away from Γ, VASP relaxed 18 defect structures with PBEsol, and then, with r²SCAN, the best at each charge that the defect held. A relaxation stops, often at its first step in the second functional, once it is predicted to gain under 4 meV more in the first or 8 meV in the second, and that gain is counted. One that runs out of steps may have up to 50 meV left. The size correction (after Kumagai and Oba) uses a static permittivity of 13.1.", "VASP then ran HSE06 on four of the defect's structures and on the perfect cell, with the atoms held. Those are the states that were stable in r²SCAN or might become so, and the hybrid hasn't tested any other charge. The valence-band top is the perfect cell's highest level, moved by r²SCAN's step from its k-point to the true top, and the gap of 1.7 eV is HSE06's by our DFT code.", "As the Fermi level rises through the gap, the defect's charge goes from +1 to 0, then −1. (+1/0) lies 1.40 eV above the valence-band top and 0.28 eV below the conduction-band bottom. (0/−1) lies 1.48 eV above the valence-band top and 0.20 eV below the conduction-band bottom.", "Counting from the valence-band top, the study from r²SCAN's energies, in the same gap, has (+1/0) at 1.22 eV; (0/−1) at 1.41 eV.", "At a charge of +1, it has 4 As at 2.35 Å, where Si had 4 As at 2.37 Å. At a charge of 0, with one unpaired electron and 75% of the atoms' spin on four As and one P, it has 4 As at 2.40 to 2.43 Å, where Si had 4 As at 2.37 Å. At a charge of −1, it has 3 As at 2.34 Å, where Si had 4 As at 2.37 Å (of which 1 As is now 3.53 Å away), and lies 1.4 Å off the site.", "The charge 0 is stable by only 0.04 eV, which is within this method's error, so it may not be stable at all."]}, "run_times": {"this_property": ["Our DFT code, r²SCAN single point (8 atoms, 75 k-points): 11 s on 4 vCPUs (AMD EPYC).", "Our DFT code, HSE06 single point with band energies (8 atoms, 5×5×5 k-mesh, bands at 3 k-points): 82 s on 16 vCPUs (AMD EPYC).", "Our DFT code, r²SCAN single point with band energies (8 atoms, 5×5×5 k-mesh, bands at 4 k-points): 11 s on 4 vCPUs (AMD EPYC).", "Our DFT code, r²SCAN DFPT Γ-point phonons, permittivity and Born charges with their ground state (8 atoms, 147 k-points, 8×8×8 k-mesh for the density and further k-points of its own for the field's response): 42 s on 16 vCPUs (AMD EPYC).", "pydefect, finite-size charge corrections, 25 runs: 2 to 3 s each on 4 vCPUs, summing to 62 s.", "Its runs, timed or not, include those on the perfect crystal, and the semilocal search for the defect's structures."]}}